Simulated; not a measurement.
{"fragment": "cyclo[C(CH3)(SiI3)CHCHCHCH]", "formula": "SiC6H7I3", "face": "ScSi(010)", "about": "Part of a network of reactions for the thermal atomic layer deposition of ScSi on itself. The slab was cut from the crystal at rev-vdW-DF2's lattice (a = 3.975, b = 9.870, c = 3.658 Å), and is 7.6 Å thick, with its lowest 50% of atoms held and Sc and Si outermost. In rev-vdW-DF2 it had the lowest surface energy of 26 endings of 9 low-index faces that aren't polar, each in its smallest cell, at chemical potentials midway between those of the film's equilibria with its two neighbouring solids. In rev-vdW-DF2's tests of this slab with Cl, CO and an adatom, a finer k-mesh than the energies' moved an energy of adsorption by up to 0.01 eV (0.6%), a wider cell (where the site was the same) by 0.007 eV (0.3%), and more held layers by 0.02 eV (1.1%), where the percentages are of those energies' mean size. Its low work function can bring the program's warning of density in the vacuum, but 7.5 Å more vacuum moved the energies of HN(CH₃)₂, CH₃ and Br by at most 0.001 eV (0.1% of their binding).", "method": "Plane-wave PAW DFT. rev-vdW-DF2 made the structures and vibrations, from starts that learned potentials proposed, and r²SCAN+rVV10, optB88-vdW and RPBE are single points on those structures. optB88-vdW is close kin to rev-vdW-DF2, so their agreement shows little, and RPBE has no dispersion, so it binds large fragments too weakly. A star marks what is adsorbed. Each fragment is alone in its cell on a clean face, where a film that grows is crowded and rough. Energies are electronic, with no zero-point energy unless they say so. The slab is Sc44Si44, with its lowest 44 atoms held, in a cell of 1.60 nm² by 27.5 Å, with a dipole correction. Its k-mesh is 2×2 shifted for structures and 2×2 shifted for energies, which are extrapolated from a Gaussian smearing of 0.2 eV. Each energy had a search for lower electronic states. rev-vdW-DF2's also tested for a magnet, and the other methods have spin only where it found one. Free molecules and solids were relaxed in rev-vdW-DF2 too, in cells and meshes of their own, and each method has one cutoff for them and the slab. Atoms count as bonded within 1.22 times the sum of their covalent radii plus 0.1 Å, and hollows of different stacking aren't told apart. Wavenumbers are with the slab held still, so by the reduced mass the stretch of a bond to one of its atoms is too low, by up to about half where that atom is much the lighter.", "search": "The learned potential PET-MAD relaxed 112 starts, which were made by bringing the free molecule down onto the face, so a form that lies behind a barrier isn't among them. It then tried 96 changes to the lowest. Another learned potential relaxed 144 more starts. DFT relaxed 4 of the proposed structures.", "known_errors": ["Against 9 binding energies of H, O and small molecules on Ru, Rh and Ir, derived from measurements, the mean absolute error was 0.33 eV (29% of the mean size) in rev-vdW-DF2, 0.49 (43%) in r²SCAN+rVV10, 0.33 (29%) in optB88-vdW and 0.29 (25%) in RPBE. In rev-vdW-DF2, all of them were too strong. RPBE's error is mostly that of NH₃ and two alkanes, which it binds too weakly or not at all. In rev-vdW-DF2, 7 differences between them of over 0.2 eV (0.61 on average) were 25% off, and 100% had the right sign. So rev-vdW-DF2 missed our pass mark (0.2 eV and 25%, with differences under 50% off and 85% right in sign). Trends between faces are barely tested. No measured case had a halogen, a precursor or a large ligand, or was on Mo or a compound.", "A random 75 early fragments were searched again, about three times as hard and from another seed. In rev-vdW-DF2 that found a state over 0.1 eV lower (3% of a mean formation energy) in 6 of them, by at most 0.8 eV. The larger ones among them had had about 50 to 65 starts on PET-MAD, where later ones have 112."], "first_starts_that_became_something_else_on_PET-MAD": {"cyclo[C(CH3)CH(Si)CHCHCH]* + 3 I*": 25, "cyclo[C(CH3)(Si)CHCHCHCH]* + 3 I*": 23, "[CH3][C]12[CH][CH][CH][CH]1[Si]2[I]* + 2 I*": 10, "(MeCp)* + 3 I* + Si*": 7, "others": 15}, "outcome": "No minimum was found in which it stays whole. In rev-vdW-DF2 the lowest of its starts relaxed to cyclo[C(CH3)CH(SiI2)CHCHCH]* + I*.", "run_times": ["a search for a fragment's poses with the learned potential PET-MAD (105 atoms): 1,550 s on 16 vCPUs (AMD EPYC).", "relaxations with a learned potential, and not DFT (105 atoms): 90 s on one shared H100.", "rev-vdW-DF2 relaxation of a slab, 5 runs (88 to 105 atoms): 95 to 806 s each on 16 vCPUs (AMD EPYC, Intel Xeon).", "rev-vdW-DF2 single point on a slab, with a search for lower electronic states, 2 runs (88 atoms): 34 to 303 s each on 16 vCPUs (AMD EPYC).", "r²SCAN+rVV10 single point on a slab, with a search for lower electronic states (88 atoms): 173 s on 16 vCPUs (Intel Xeon).", "optB88-vdW single point on a slab, with a search for lower electronic states (88 atoms): 49 s on 16 vCPUs (AMD EPYC).", "RPBE single point on a slab, with a search for lower electronic states (88 atoms): 48 s on 16 vCPUs (Intel Xeon)."]}